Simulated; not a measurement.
{"formula": "Co3Si", "space_group": "I4/mcm", "property": "relaxed structure and formation energy", "method": {"name": "r²SCAN", "program": "dft", "known_error": "On magnetic metals in our tests, it missed measured formation enthalpies by 0.08 eV per atom and volumes by 2% on average. Its competing phases and elements may have used any of our builds. Put on one zero, their energies agreed within 0.13 meV per atom in nine of ten, but about one magnetic run in fifty ended in another state."}, "notes": ["A learned potential took the relaxation's first steps, and DFT finished it. No distortion of lower symmetry was looked for, except any that an order of spins or orbitals brings, so the crystal may be unstable against one.", "The hull is built from a list of measured and predicted phases of these elements, in the same method. Most of those were relaxed by a learned potential and then loosely by DFT, which in a few left the potential's cell as it was.", "In our tests the cohesive energies of 22 transition metals missed by 0.4 eV per atom on average, and a compound carries its elements' errors in proportion.", "The states at the Fermi level are averaged over about 0.1 eV.", "A label such as Co1 counts that element's sites, in the structure's order.", "The formation energy is relative to ferromagnetic fcc Co (lower in r²SCAN than its usual form) and diamond Si.", "r²SCAN puts the magnetic metals Cr, Fe and Co too low in energy beside many of their compounds, so one that has been made can seem unstable, most of all where that element is among its competing phases. In our tests, the formation energies of CoSb, Co₂P, Zr₂Co, HfCo₂, FeGe, FeSi and Cr₃Si lay about 0.1 to 0.2 eV per atom above measured ones, but those of Pt's alloys with Cr or Fe (CrPt₃, FePt, FePt₃ and Fe₃Pt) lay about as far below.", "r²SCAN can give a metal moments that are too large, or that the real one lacks, and can choose the wrong order."], "caution": "Some of these results are doubtful; see the notes after them.", "values": {"formation_energy_eV_per_atom": -0.133, "energy_above_hull_meV_per_atom": 107, "cohesive_energy_eV_per_atom": 4.85, "band_gap_eV": 0.0, "states_at_fermi_level_per_eV_per_atom": 0.75, "unenhanced_sommerfeld_coefficient_mJ_per_K2_per_mol_of_atoms": 1.76, "density_g_per_cm3": 8.03, "volume_Å3_per_atom": 10.59, "magnetic_order": "ferrimagnetic", "kind_of_order_is_decided_in_this_method": false, "net_moment_μB_per_formula_unit": 0.94, "dimensions_of_bonding": 3, "is_polar": false, "nearest_neighbours_Å": {"Co–Si": 2.35}, "neighbours": {"Co1": "4 Si at 2.39 Å and 8 Co at 2.52 Å [cuboctahedron]", "Co2": "4 Si (2 at 2.35 and 2 at 2.68 Å) and 8 Co (4 at 2.41 and 4 at 2.52 Å)", "Si": "12 Co (4 at 2.35, 4 at 2.39 and 4 at 2.68 Å) [cuboctahedron]"}, "shortest_distances_of_other_pairs_Å": {"Si–Si": 3.38}, "lowest_mixture_of_other_formulas": [{"formula": "CoSi", "space_group": "P2_13", "share_of_atoms": 0.5, "formation_energy_eV_per_atom": -0.479, "structure_is_from": "the Materials Project"}, {"formula": "Co", "share_of_atoms": 0.5}], "energy_above_that_mixture_meV_per_atom": 106}, "measured": ["Measured on Co3Si (phase not stated): band gap 0 eV (metallic, no gap)."], "structure": {"cell": {"a": 4.777, "c": 7.423}, "sites": [["Co", "4a", 0, 0, 0.25], ["Co", "8h", 0.213, 0.713, 0], ["Si", "4b", 0, 0.5, 0.25]], "relaxed_in": "r²SCAN", "before_relaxation": {"source": "a calculated one from the Alexandria database", "space_group": "I4/mcm", "cell": {"a": 4.852, "c": 7.327}, "sites": [["Co", "4a", 0, 0, 0.25], ["Co", "8h", 0.2013, 0.7013, 0], ["Si", "4b", 0, 0.5, 0.25]]}}, "notes_on_the_results": {"notes": ["The crystal lies 107 meV per atom above another structure of this formula, one built by analogy with a form of Fe₃Si, in space group Fm-3m. That structure has a formation energy of −0.240 eV per atom and 10.7 Å³ per atom, and is listed with 4 atoms in its primitive cell. On its own mesh of k-points, that structure's gap is zero in r²SCAN.", "The relaxed crystal is itself among the listed phases, one built by analogy with a form of Ir₃Si.", "The magnetic order is undecided, since the lowest states are too close to rank with confidence.", "In its magnetic order, a distortion shifts atoms by up to 0.02 Å, which is averaged out in the structure that is given."]}, "run_times": {"relaxation_and_ground_state": ["The learned potential PET-OMat, first guess at the structure, which DFT may not use (8 atoms): 7 s on 4 vCPUs (AMD EPYC).", "r²SCAN single point, 9 runs: from 6 s (8 atoms, 5×5×5 k-mesh, spin-polarised) to 35 s (16 atoms, 256 k-points, spin-polarised, light settings) on 4 vCPUs, summing to 2.9 min.", "r²SCAN single point, 8 runs (spin-polarised): from 8 s (16 atoms, 256 k-points, light settings) to 17 s (16 atoms, 512 k-points) on 16 vCPUs, summing to 99 s.", "r²SCAN relaxation, 3 runs (spin-polarised): from 14 s (8 atoms, 432 k-points, 8 steps) to 27 s (16 atoms, 216 k-points, 6 steps) on 16 vCPUs (AMD EPYC), summing to 61 s.", "r²SCAN single point (8 atoms, 8×8×8 k-mesh, spin-polarised, light settings): 60 s on 4 vCPUs (Intel Xeon).", "r²SCAN single point with band energies (16 atoms, 512 k-points, bands at 144 k-points, spin-polarised): 51 s on 16 vCPUs (Intel Xeon).", "Together these used 72 vCPU-minutes."]}}